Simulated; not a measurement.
{"formula": "Ca8Rh2Au3", "space_group": "Cmmm", "property": "electric field gradients and quadrupole couplings", "method": {"name": "r²SCAN", "program": "dft", "known_error": "In our tests on 74 crystals, 83 quadrupole couplings of various elements lay typically 10% from the measured ones, and within 25% four times in five, though small ones can be far off."}, "notes": ["Spin–orbit coupling is left out, which can move the gradients at and beside Au. In our tests it moved some heavy elements' by next to nothing, and Bi's in Bi₂Se₃ by over half."], "caution": "Some of these results are doubtful; see the notes after them.", "values": {"sites": null}, "structure": {"cell": {"a": 9.916, "b": 14.094, "c": 4.971}, "sites": [["Ca", "4i", 0, 0.1322, 0], ["Ca", "4i", 0, 0.3691, 0], ["Ca", "8q", 0.2474, 0.1312, 0.5], ["Rh", "4j", 0, 0.254, 0.5], ["Au", "2c", 0.5, 0, 0.5], ["Au", "4g", 0.2499, 0, 0]], "relaxed_in": "r²SCAN", "starting_structure": "a calculated one from the Alexandria database"}, "ground_state": {"method": "r²SCAN", "program": "dft", "energy_above_hull_meV_per_atom": 65, "magnetic_order": "none"}, "notes_on_the_results": {"notes": ["The gradients are for atoms at rest. Vzz is the tensor's principal value of largest size, in 10²¹ V/m², and η its asymmetry. C_Q is the size of eQVzz/h, for ¹⁹⁷Au, which has spin 3/2 and Q = +547 mb (Stone, IAEA, INDC(NDS)-0833, 2021). A site's number counts its element's sites in the structure's order. None is given as a value, since a gradient at Au didn't settle.", "At Au1, Vzz = −5.09 along b and η = 0.48, so ¹⁹⁷Au has C_Q = 67.3 MHz and its NQR line at 35.0 MHz. A coarser mesh of k-points changes it by 9%.", "The gradient at Au2 didn't settle, since its Vzz of about +3.39 changes by 1.09 on a coarser mesh of k-points.", "By Löwdin's projections, Au1's d orbitals hold 9.70 electrons, and dxy + dx²−y² − (dxz + dyz)/2 − dz² is 0.00, with z along the axis of Vzz. These counts move charge from anions to cations, so they compare only between sites with like neighbours, and to about 0.03 electron. A positive imbalance makes Vzz more positive, but uneven p orbitals, which aren't counted, often outweigh it.", "Vzz at other sites: Ca1 −0.58, Ca2 −1.94, Ca3 −1.98, Rh −1.09.", "At another element's site that isn't called unsure, a coarser mesh of k-points may change the gradient by up to a quarter, or by 0.04 × 10²¹ V/m² where it is small."]}, "run_times": {"this_property": ["r²SCAN single point with electric field gradients, 2 runs (13 atoms, 800 eV cutoff): 47 s (250 k-points) and 81 s (600 k-points) on 16 vCPUs (Intel Xeon).", "r²SCAN single point (13 atoms, 250 k-points): 11 s on 16 vCPUs (AMD EPYC).", "Together these used 37 vCPU-minutes."]}}